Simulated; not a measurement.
{"material": "monolayer MoSi₂N₄ on PtTe₂", "family": "contacts to monolayer semiconductors", "design": {"channel": "MoSi2N4", "contact": "PtTe2", "face": null}, "system": "monolayer MoSi₂N₄ on PtTe₂", "channel": "MoSi₂N₄", "contact": "PtTe₂", "contact_structure": "1T", "contact_face": "(0001)", "method": "One unstrained sheet on a slab of the contact, relaxed in r²SCAN+rVV10 by our DFT code, with 0.1 eV of Gaussian smearing, from a structure that the learned potential PET-MAD had chosen and relaxed. The free sheet's HSE06 band edges, with spin–orbit shifts from r²SCAN in VASP, are placed by the electrostatic potential at the sheet's innermost atoms. The values are the cells' weighted mean.", "check_against_measurements": {"summary": "Against published spectra of 18 monolayers on clean conductors (such as those of Bruix et al.), hole barriers were 0.20 eV off (root mean square, and 0.64 at worst), and the change from one channel to another 0.13 eV off, while three monolayer transistors' electron barriers (Xing et al. and Liu et al.) were 0.16 to 0.63 eV under the calculated ones. The change from one contact to another is much less sure: in those spectra it was 0.23 eV off, no better than predicting no change (0.20), and in devices, mostly of thicker flakes that were calculated as one sheet, it was 0.34 eV off against 0.42, a gain that rests on one laboratory's series, with only 5 of 14 large calculated changes measured at half their size or more. One more measured contact gave no result, as its relaxation didn't settle. A later comparison, with one spectrum each of MoSSe, WSSe, PtTe₂, phosphorene, arsenene and PbI₂ (such as that of Sakano et al.), was worse: their hole barriers were 0.38 eV off (0.73 for phosphorene), and a change of channel 0.41 eV, against 0.73 for predicting none. Beyond those, only the dichalcogenides of Mo and W, PtSe₂, InSe and GaSe were compared. The other properties, the metallic compounds and most of the other contacts weren't.", "properties": {"electron barrier": {"bar": "missed, with an error of 0.23 eV in a change of contact in spectra, against 0.20 for predicting no change, though it met the bar in devices and, over all the spectra, for a change of channel", "least_change_taken_as_resolved": "0.45 eV"}, "hole barrier": {"bar": "missed, with an error of 0.23 eV in a change of contact in spectra, against 0.20 for predicting no change, though it met the bar in devices and, over all the spectra, for a change of channel", "least_change_taken_as_resolved": "0.45 eV"}}, "failed": {"a barrier's change between two contacts, against spectra": "an error in a change of 0.23 eV, against a bar of 0.40 and 0.20 for predicting no change, though it beat that against devices"}}, "limits": "This is an ideal, clean and static contact to an undoped sheet, unlike a metal that is evaporated straight onto one. The free sheet's edges are moved rigidly, which leaves out the contact's screening of the gap and the mixing of their states. Barriers read from transistors can be far lower. Only pure Fe, Co and Ni have spin, and no charge density wave is looked for, though a contact's free top layer can relax into one. The sheet can shift one thin slab's work function by up to about 0.3 eV.", "definitions": "The electron barrier is the sheet's conduction edge less the Fermi level, and the hole barrier the Fermi level less its valence edge. The spacing is between the two facing planes of atoms. The work of separation parts the two without letting either relax.", "free_sheet": {"structure": "MoSi₂N₄ type (α₁)", "lattice_A": [2.889, 2.889], "ionisation_energy_eV": 5.873, "electron_affinity_eV": 3.496}, "values": {"electron_barrier_eV": 0.749, "hole_barrier_eV": 1.628, "work_function_of_slab_underside_eV": 4.419, "vacuum_level_change_on_adding_sheet_eV": -0.177, "rigid_work_of_separation_J_per_m2": 0.274, "spacing_between_outer_planes_A": 3.538}, "cells": [{"contact_thickness": "2 layers", "contact_strains": [-0.0258, -0.0258], "area_A2": 93.98, "weight": 0.6, "values": {"electron_barrier_eV": 0.709, "hole_barrier_eV": 1.668, "work_function_of_slab_underside_eV": 4.37, "vacuum_level_change_on_adding_sheet_eV": -0.168, "rigid_work_of_separation_J_per_m2": 0.278, "spacing_between_outer_planes_A": 3.556}, "largest_force_eV_per_A": 0.006, "structure_from_learned_potential": {"cell_A": [[-2.889, 10.009, 0.0], [-7.223, -7.507, 0.0], [0.0, 0.0, 33.209]], "symbols": ["Mo", "N", "Si", "N", "N", "Si", "N", "Mo", "N", "Si", "N", "N", "Si", "N", "Mo", "N", "Si", "N", "N", "Si", "N", "Mo", "N", "Si", "N", "N", "Si", "N", "Mo", "N", "Si", "N", "N", "Si", "N", "Mo", "N", "Si", "N", "N", "Si", "N", "Mo", "N", "Si", "N", "N", "Si", "N", "Mo", "N", "Si", "N", "N", "Si", "N", "Mo", "N", "Si", "N", "N", "Si", "N", "Mo", "N", "Si", "N", "N", "Si", "N", "Mo", "N", "Si", "N", "N", "Si", "N", "Mo", "N", "Si", "N", "N", "Si", "N", "Mo", "N", "Si", "N", "N", "Si", "N", "Te", "Te", "Te", "Te", "Te", "Te", "Te", "Pt", "Pt", "Pt", "Pt", "Pt", "Pt", "Pt", "Te", "Te", "Te", "Te", "Te", "Te", "Te", "Te", "Te", "Te", "Te", "Te", "Te", "Te", "Pt", "Pt", "Pt", "Pt", "Pt", "Pt", "Pt", "Te", "Te", "Te", "Te", "Te", "Te", "Te"], "positions_A": [[-8.147, 3.147, 22.704], [-8.148, 4.816, 23.968], [-8.148, 4.816, 25.703], [-6.703, 3.982, 26.207], [-8.147, 4.817, 21.448], [-8.145, 4.819, 19.715], [-6.701, 3.986, 19.212], [-9.592, 5.65, 22.708], [-9.594, 7.32, 23.969], [-9.592, 7.318, 25.703], [-8.148, 6.484, 26.209], [-9.593, 7.321, 21.449], [-9.589, 7.321, 19.718], [-8.143, 6.489, 19.224], [-11.037, 8.154, 22.706], [-11.038, 9.822, 23.965], [-11.037, 9.82, 25.7], [-9.592, 8.987, 26.207], [-11.037, 9.823, 21.439], [-11.035, 9.822, 19.704], [-9.587, 8.987, 19.212], [-6.703, 5.649, 22.711], [-6.703, 7.319, 23.971], [-6.703, 7.318, 25.705], [-5.257, 6.484, 26.209], [-6.703, 7.32, 21.456], [-6.7, 7.32, 19.728], [-5.259, 6.486, 19.222], [-8.148, 8.153, 22.711], [-8.148, 9.822, 23.968], [-8.148, 9.82, 25.703], [-6.702, 8.987, 26.209], [-8.148, 9.822, 21.448], [-8.144, 9.822, 19.716], [-6.699, 8.985, 19.223], [-9.593, 10.655, 22.705], [-9.593, 12.323, 23.966], [-9.592, 12.322, 25.701], [-8.147, 11.489, 26.207], [-9.593, 12.323, 21.44], [-9.59, 12.324, 19.705], [-8.142, 11.489, 19.21], [-5.256, 8.153, 22.71], [-5.258, 9.822, 23.968], [-5.258, 9.82, 25.703], [-3.813, 8.986, 26.206], [-5.257, 9.822, 21.448], [-5.255, 9.822, 19.716], [-3.813, 8.987, 19.21], [-6.702, 10.654, 22.708], [-6.703, 12.323, 23.968], [-6.703, 12.322, 25.702], [-5.258, 11.489, 26.207], [-6.703, 12.324, 21.445], [-6.7, 12.324, 19.714], [-5.255, 11.49, 19.212], [-8.148, 13.155, 22.706], [-8.148, 14.825, 23.969], [-8.148, 14.824, 25.703], [-6.702, 13.991, 26.207], [-8.148, 14.825, 21.449], [-8.146, 14.826, 19.718], [-6.702, 13.992, 19.212], [-2.368, 8.153, 22.704], [-2.369, 9.821, 23.965], [-2.369, 9.82, 25.7], [-0.924, 8.986, 26.205], [-2.368, 9.822, 21.439], [-2.367, 9.822, 19.703], [-0.922, 8.988, 19.2], [-3.812, 10.655, 22.706], [-3.814, 12.324, 23.968], [-3.814, 12.322, 25.702], [-2.369, 11.488, 26.206], [-3.813, 12.325, 21.445], [-3.811, 12.326, 19.713], [-2.366, 11.494, 19.21], [-5.258, 13.157, 22.707], [-5.259, 14.826, 23.967], [-5.258, 14.824, 25.702], [-3.814, 13.991, 26.208], [-5.259, 14.827, 21.444], [-5.257, 14.826, 19.712], [-3.81, 13.995, 19.212], [-6.702, 15.659, 22.708], [-6.702, 17.328, 23.968], [-6.703, 17.326, 25.702], [-5.257, 16.493, 26.206], [-6.703, 17.329, 21.446], [-6.702, 17.328, 19.713], [-5.258, 16.494, 19.208], [0.0, -0.008, 15.673], [-2.28, 3.21, 15.682], [-3.936, -0.354, 15.676], [-5.586, -3.951, 15.673], [-4.534, 6.431, 15.674], [-6.202, 2.847, 15.671], [-7.857, -0.715, 15.671], [-2.073, 0.949, 14.232], [-4.34, 4.165, 14.23], [-5.995, 0.589, 14.222], [-7.646, -2.987, 14.231], [-3.724, -2.627, 14.241], [-8.262, 3.805, 14.22], [-2.691, 7.741, 14.218], [-1.874, -1.314, 12.814], [-4.136, 1.903, 12.813], [-5.786, -1.678, 12.816], [-7.442, -5.248, 12.812], [-6.404, 5.124, 12.815], [-8.057, 1.544, 12.799], [-2.485, 5.474, 12.81], [0.0, 0.0, 9.871], [-2.27, 3.217, 9.871], [-3.921, -0.358, 9.871], [-5.572, -3.932, 9.871], [-4.54, 6.434, 9.871], [-6.191, 2.86, 9.871], [-7.842, -0.715, 9.871], [-2.064, 0.953, 8.446], [-4.334, 4.17, 8.446], [-5.985, 0.596, 8.446], [-7.636, -2.979, 8.446], [-3.715, -2.621, 8.446], [-8.255, 3.813, 8.446], [-2.683, 7.745, 8.446], [-1.857, -1.311, 7.0], [-4.128, 1.906, 7.0], [-5.779, -1.668, 7.0], [-7.43, -5.243, 7.0], [-6.398, 5.124, 7.0], [-8.049, 1.549, 7.0], [-2.476, 5.481, 7.0]]}, "structure_after_dft": {"cell_A": [[-2.889, 10.009, 0.0], [-7.223, -7.507, 0.0], [0.0, 0.0, 33.209]], "symbols": ["Mo", "N", "Si", "N", "N", "Si", "N", "Mo", "N", "Si", "N", "N", "Si", "N", "Mo", "N", "Si", "N", "N", "Si", "N", "Mo", "N", "Si", "N", "N", "Si", "N", "Mo", "N", "Si", "N", "N", "Si", "N", "Mo", "N", "Si", "N", "N", "Si", "N", "Mo", "N", "Si", "N", "N", "Si", "N", "Mo", "N", "Si", "N", "N", "Si", "N", "Mo", "N", "Si", "N", "N", "Si", "N", "Mo", "N", "Si", "N", "N", "Si", "N", "Mo", "N", "Si", "N", "N", "Si", "N", "Mo", "N", "Si", "N", "N", "Si", "N", "Mo", "N", "Si", "N", "N", "Si", "N", "Te", "Te", "Te", "Te", "Te", "Te", "Te", "Pt", "Pt", "Pt", "Pt", "Pt", "Pt", "Pt", "Te", "Te", "Te", "Te", "Te", "Te", "Te", "Te", "Te", "Te", "Te", "Te", "Te", "Te", "Pt", "Pt", "Pt", "Pt", "Pt", "Pt", "Pt", "Te", "Te", "Te", "Te", "Te", "Te", "Te"], "positions_A": [[-8.154, 3.14, 22.655], [-8.155, 4.808, 23.902], [-8.154, 4.808, 25.636], [-6.71, 3.974, 26.132], [-8.154, 4.809, 21.414], [-8.154, 4.81, 19.681], [-6.711, 3.977, 19.184], [-9.599, 5.643, 22.657], [-9.6, 7.311, 23.902], [-9.599, 7.311, 25.636], [-8.155, 6.477, 26.133], [-9.599, 7.312, 21.415], [-9.598, 7.312, 19.682], [-8.153, 6.479, 19.196], [-11.044, 8.145, 22.656], [-11.044, 9.813, 23.9], [-11.043, 9.813, 25.634], [-9.599, 8.979, 26.132], [-11.044, 9.813, 21.408], [-11.044, 9.813, 19.673], [-9.596, 8.978, 19.185], [-6.71, 5.642, 22.659], [-6.709, 7.311, 23.904], [-6.709, 7.311, 25.638], [-5.264, 6.477, 26.132], [-6.709, 7.311, 21.42], [-6.71, 7.311, 19.688], [-5.268, 6.477, 19.193], [-8.155, 8.145, 22.659], [-8.154, 9.814, 23.901], [-8.154, 9.814, 25.636], [-6.71, 8.98, 26.133], [-8.154, 9.813, 21.414], [-8.153, 9.812, 19.68], [-6.709, 8.976, 19.194], [-9.599, 10.647, 22.655], [-9.599, 12.315, 23.9], [-9.599, 12.315, 25.634], [-8.154, 11.482, 26.131], [-9.599, 12.315, 21.409], [-9.599, 12.315, 19.673], [-8.153, 11.479, 19.18], [-5.264, 8.145, 22.659], [-5.264, 9.814, 23.901], [-5.265, 9.813, 25.636], [-3.82, 8.979, 26.131], [-5.264, 9.813, 21.413], [-5.264, 9.812, 19.679], [-3.822, 8.977, 19.182], [-6.709, 10.648, 22.656], [-6.709, 12.316, 23.9], [-6.709, 12.316, 25.635], [-5.265, 11.482, 26.131], [-6.709, 12.315, 21.409], [-6.709, 12.315, 19.674], [-5.264, 11.48, 19.178], [-8.154, 13.149, 22.655], [-8.153, 14.816, 23.901], [-8.154, 14.817, 25.636], [-6.709, 13.983, 26.131], [-8.155, 14.817, 21.413], [-8.155, 14.817, 19.68], [-6.712, 13.984, 19.178], [-2.375, 8.145, 22.655], [-2.375, 9.813, 23.899], [-2.376, 9.813, 25.634], [-0.931, 8.979, 26.13], [-2.375, 9.813, 21.408], [-2.376, 9.813, 19.672], [-0.931, 8.979, 19.176], [-3.82, 10.648, 22.655], [-3.821, 12.315, 23.9], [-3.82, 12.315, 25.635], [-2.376, 11.481, 26.131], [-3.82, 12.316, 21.409], [-3.82, 12.316, 19.674], [-2.374, 11.484, 19.18], [-5.265, 13.149, 22.654], [-5.265, 14.817, 23.9], [-5.265, 14.817, 25.635], [-3.82, 13.983, 26.132], [-5.265, 14.818, 21.409], [-5.266, 14.818, 19.674], [-3.818, 13.985, 19.18], [-6.709, 15.651, 22.656], [-6.708, 17.32, 23.901], [-6.709, 17.32, 25.636], [-5.264, 16.485, 26.131], [-6.71, 17.32, 21.412], [-6.71, 17.319, 19.678], [-5.267, 16.486, 19.179], [0.003, -0.001, 15.627], [-2.271, 3.216, 15.632], [-3.923, -0.351, 15.628], [-5.576, -3.938, 15.627], [-4.533, 6.434, 15.628], [-6.192, 2.855, 15.628], [-7.847, -0.712, 15.627], [-2.064, 0.954, 14.181], [-4.333, 4.169, 14.182], [-5.986, 0.596, 14.179], [-7.638, -2.98, 14.182], [-3.715, -2.621, 14.187], [-8.255, 3.812, 14.179], [-2.683, 7.745, 14.177], [-1.86, -1.31, 12.797], [-4.128, 1.906, 12.796], [-5.778, -1.67, 12.798], [-7.43, -5.243, 12.796], [-6.397, 5.125, 12.798], [-8.049, 1.549, 12.792], [-2.477, 5.48, 12.796], [0.0, 0.0, 10.148], [-2.27, 3.217, 10.148], [-3.921, -0.358, 10.148], [-5.572, -3.932, 10.148], [-4.54, 6.434, 10.148], [-6.191, 2.86, 10.148], [-7.842, -0.715, 10.148], [-2.064, 0.953, 8.762], [-4.334, 4.17, 8.762], [-5.985, 0.596, 8.762], [-7.636, -2.979, 8.762], [-3.715, -2.621, 8.762], [-8.255, 3.813, 8.762], [-2.683, 7.745, 8.762], [-1.857, -1.311, 7.315], [-4.128, 1.906, 7.315], [-5.779, -1.668, 7.315], [-7.43, -5.243, 7.315], [-6.398, 5.124, 7.315], [-8.049, 1.549, 7.315], [-2.476, 5.481, 7.315]]}}, {"contact_thickness": "2 layers", "contact_strains": [0.0387, 0.0387], "area_A2": 137.36, "weight": 0.4, "values": {"electron_barrier_eV": 0.809, "hole_barrier_eV": 1.568, "work_function_of_slab_underside_eV": 4.492, "vacuum_level_change_on_adding_sheet_eV": -0.19, "rigid_work_of_separation_J_per_m2": 0.266, "spacing_between_outer_planes_A": 3.511}, "largest_force_eV_per_A": 0.009, "structure_from_learned_potential": {"cell_A": [[-1.445, -12.511, 0.0], [10.113, -7.507, 0.0], [0.0, 0.0, 32.298]], "symbols": ["Mo", "N", "Si", "N", "N", "Si", "N", "Mo", "N", "Si", "N", "N", "Si", "N", "Mo", "N", "Si", "N", "N", "Si", "N", "Mo", "N", "Si", "N", "N", "Si", "N", "Mo", "N", "Si", "N", "N", "Si", "N", "Mo", "N", "Si", "N", "N", "Si", "N", "Mo", "N", "Si", "N", "N", "Si", "N", "Mo", "N", "Si", "N", "N", "Si", "N", "Mo", "N", "Si", "N", "N", "Si", "N", "Mo", "N", "Si", "N", "N", "Si", "N", "Mo", "N", "Si", "N", "N", "Si", "N", "Mo", "N", "Si", "N", "N", "Si", "N", "Mo", "N", "Si", "N", "N", "Si", "N", "Mo", "N", "Si", "N", "N", "Si", "N", "Mo", "N", "Si", "N", "N", "Si", "N", "Mo", "N", "Si", "N", "N", "Si", "N", "Mo", "N", "Si", "N", "N", "Si", "N", "Mo", "N", "Si", "N", "N", "Si", "N", "Mo", "N", "Si", "N", "N", "Si", "N", "Te", "Te", "Te", "Te", "Te", "Te", "Te", "Te", "Te", "Pt", "Pt", "Pt", "Pt", "Pt", "Pt", "Pt", "Pt", "Pt", "Te", "Te", "Te", "Te", "Te", "Te", "Te", "Te", "Te", "Te", "Te", "Te", "Te", "Te", "Te", "Te", "Te", "Te", "Pt", "Pt", "Pt", "Pt", "Pt", "Pt", "Pt", "Pt", "Pt", "Te", "Te", "Te", "Te", "Te", "Te", "Te", "Te", "Te"], "positions_A": [[5.876, -25.593, 21.798], [5.876, -23.923, 23.058], [5.877, -23.924, 24.793], [7.322, -24.757, 25.298], [5.876, -23.922, 20.542], [5.878, -23.923, 18.814], [7.32, -24.759, 18.309], [4.432, -23.089, 21.798], [4.432, -21.421, 23.058], [4.432, -21.422, 24.793], [5.877, -22.255, 25.298], [4.431, -21.42, 20.531], [4.433, -21.421, 18.792], [5.882, -22.257, 18.306], [2.989, -20.588, 21.797], [2.988, -18.919, 23.058], [2.988, -18.92, 24.792], [4.433, -19.753, 25.298], [2.989, -18.917, 20.537], [2.989, -18.918, 18.804], [4.433, -19.75, 18.297], [10.211, -28.094, 21.798], [10.21, -26.425, 23.058], [10.211, -26.426, 24.792], [11.656, -27.26, 25.298], [10.209, -26.423, 20.536], [10.212, -26.425, 18.804], [11.657, -27.262, 18.315], [8.766, -25.591, 21.797], [8.766, -23.923, 23.058], [8.766, -23.924, 24.792], [10.211, -24.758, 25.298], [8.767, -23.922, 20.532], [8.768, -23.922, 18.794], [10.214, -24.757, 18.296], [7.323, -23.09, 21.798], [7.321, -21.421, 23.058], [7.322, -21.422, 24.793], [8.767, -22.255, 25.298], [7.322, -21.42, 20.537], [7.324, -21.42, 18.807], [8.768, -22.252, 18.3], [5.876, -20.588, 21.797], [5.876, -18.919, 23.058], [5.877, -18.92, 24.792], [7.322, -19.753, 25.298], [5.876, -18.92, 20.537], [5.878, -18.919, 18.805], [7.32, -19.753, 18.299], [4.433, -18.085, 21.798], [4.432, -16.416, 23.058], [4.432, -16.418, 24.792], [5.877, -17.251, 25.298], [4.43, -16.415, 20.536], [4.433, -16.416, 18.803], [5.88, -17.249, 18.314], [2.988, -15.584, 21.798], [2.987, -13.914, 23.058], [2.988, -13.915, 24.793], [4.433, -14.749, 25.298], [2.989, -13.913, 20.538], [2.989, -13.914, 18.806], [4.432, -14.749, 18.298], [11.656, -25.593, 21.798], [11.655, -23.924, 23.058], [11.656, -23.924, 24.792], [13.101, -24.758, 25.297], [11.655, -23.925, 20.536], [11.657, -23.924, 18.803], [13.101, -24.757, 18.298], [10.211, -23.091, 21.797], [10.21, -21.421, 23.059], [10.211, -21.422, 24.793], [11.656, -22.255, 25.298], [10.208, -21.419, 20.541], [10.21, -21.42, 18.812], [11.654, -22.253, 18.316], [8.766, -20.587, 21.8], [8.766, -18.918, 23.058], [8.766, -18.92, 24.792], [10.211, -19.753, 25.298], [8.765, -18.919, 20.534], [8.766, -18.919, 18.799], [10.212, -19.754, 18.302], [7.322, -18.086, 21.797], [7.321, -16.417, 23.058], [7.322, -16.418, 24.793], [8.767, -17.251, 25.298], [7.323, -16.414, 20.539], [7.324, -16.415, 18.808], [8.767, -17.251, 18.303], [5.877, -15.583, 21.797], [5.876, -13.915, 23.058], [5.877, -13.915, 24.792], [7.322, -14.749, 25.298], [5.877, -13.915, 20.531], [5.879, -13.914, 18.794], [7.325, -14.749, 18.298], [4.434, -13.082, 21.798], [4.432, -11.412, 23.059], [4.432, -11.413, 24.793], [5.878, -12.247, 25.298], [4.43, -11.411, 20.539], [4.433, -11.412, 18.81], [5.878, -12.242, 18.308], [2.987, -10.58, 21.8], [2.987, -8.91, 23.058], [2.988, -8.911, 24.793], [4.433, -9.744, 25.298], [2.987, -8.912, 20.54], [2.99, -8.912, 18.81], [4.431, -9.746, 18.299], [11.656, -20.588, 21.798], [11.655, -18.919, 23.058], [11.656, -18.92, 24.793], [13.101, -19.753, 25.298], [11.656, -18.919, 20.534], [11.658, -18.919, 18.799], [13.104, -19.754, 18.301], [10.211, -18.086, 21.796], [10.211, -16.417, 23.058], [10.211, -16.418, 24.792], [11.656, -17.251, 25.298], [10.21, -16.415, 20.535], [10.212, -16.416, 18.8], [11.657, -17.249, 18.303], [8.767, -15.584, 21.799], [8.766, -13.914, 23.058], [8.766, -13.915, 24.793], [10.211, -14.749, 25.298], [8.766, -13.916, 20.538], [8.767, -13.915, 18.807], [10.212, -14.746, 18.3], [5.789, -13.355, 14.884], [2.413, -10.844, 14.878], [-0.951, -8.332, 14.882], [6.255, -9.164, 14.888], [2.898, -6.648, 14.864], [-0.457, -4.152, 14.883], [6.732, -5.004, 14.867], [3.395, -2.507, 14.859], [0.008, 0.008, 14.88], [7.23, -11.392, 13.594], [3.854, -8.888, 13.582], [0.485, -6.382, 13.576], [7.708, -7.226, 13.582], [4.34, -4.72, 13.548], [0.974, -2.214, 13.574], [6.748, -15.567, 13.58], [3.383, -13.061, 13.574], [0.006, -10.557, 13.578], [4.826, -11.111, 12.308], [1.446, -8.609, 12.301], [8.188, -13.613, 12.307], [5.304, -6.955, 12.292], [1.924, -4.437, 12.286], [8.672, -9.448, 12.308], [4.349, -15.281, 12.288], [0.973, -12.778, 12.298], [7.709, -17.791, 12.302], [5.779, -13.345, 9.594], [2.408, -10.843, 9.594], [-0.963, -8.341, 9.594], [6.26, -9.175, 9.594], [2.889, -6.672, 9.594], [-0.482, -4.17, 9.594], [6.742, -5.004, 9.594], [3.371, -2.502, 9.594], [0.0, 0.0, 9.594], [7.223, -11.399, 8.303], [3.852, -8.897, 8.303], [0.482, -6.394, 8.303], [7.705, -7.229, 8.303], [4.334, -4.726, 8.303], [0.963, -2.224, 8.303], [6.742, -15.569, 8.303], [3.371, -13.067, 8.303], [0.0, -10.565, 8.303], [4.816, -11.121, 7.0], [1.445, -8.619, 7.0], [8.186, -13.623, 7.0], [5.297, -6.95, 7.0], [1.926, -4.448, 7.0], [8.668, -9.453, 7.0], [4.334, -15.291, 7.0], [0.963, -12.789, 7.0], [7.705, -17.793, 7.0]]}, "structure_after_dft": {"cell_A": [[-1.445, -12.511, 0.0], [10.113, -7.507, 0.0], [0.0, 0.0, 32.298]], "symbols": ["Mo", "N", "Si", "N", "N", "Si", "N", "Mo", "N", "Si", "N", "N", "Si", "N", "Mo", "N", "Si", "N", "N", "Si", "N", "Mo", "N", "Si", "N", "N", "Si", "N", "Mo", "N", "Si", "N", "N", "Si", "N", "Mo", "N", "Si", "N", "N", "Si", "N", "Mo", "N", "Si", "N", "N", "Si", "N", "Mo", "N", "Si", "N", "N", "Si", "N", "Mo", "N", "Si", "N", "N", "Si", "N", "Mo", "N", "Si", "N", "N", "Si", "N", "Mo", "N", "Si", "N", "N", "Si", "N", "Mo", "N", "Si", "N", "N", "Si", "N", "Mo", "N", "Si", "N", "N", "Si", "N", "Mo", "N", "Si", "N", "N", "Si", "N", "Mo", "N", "Si", "N", "N", "Si", "N", "Mo", "N", "Si", "N", "N", "Si", "N", "Mo", "N", "Si", "N", "N", "Si", "N", "Mo", "N", "Si", "N", "N", "Si", "N", "Mo", "N", "Si", "N", "N", "Si", "N", "Te", "Te", "Te", "Te", "Te", "Te", "Te", "Te", "Te", "Pt", "Pt", "Pt", "Pt", "Pt", "Pt", "Pt", "Pt", "Pt", "Te", "Te", "Te", "Te", "Te", "Te", "Te", "Te", "Te", "Te", "Te", "Te", "Te", "Te", "Te", "Te", "Te", "Te", "Pt", "Pt", "Pt", "Pt", "Pt", "Pt", "Pt", "Pt", "Pt", "Te", "Te", "Te", "Te", "Te", "Te", "Te", "Te", "Te"], "positions_A": [[5.87, -25.6, 21.791], [5.87, -23.931, 23.036], [5.87, -23.931, 24.77], [7.315, -24.765, 25.266], [5.87, -23.931, 20.549], [5.87, -23.931, 18.816], [7.312, -24.767, 18.322], [4.425, -23.096, 21.791], [4.425, -21.429, 23.035], [4.425, -21.429, 24.77], [5.87, -22.263, 25.266], [4.425, -21.429, 20.544], [4.426, -21.429, 18.807], [5.873, -22.264, 18.32], [2.981, -20.595, 21.791], [2.981, -18.927, 23.036], [2.981, -18.927, 24.77], [4.426, -19.761, 25.266], [2.982, -18.926, 20.547], [2.981, -18.926, 18.812], [4.425, -19.759, 18.313], [10.204, -28.101, 21.791], [10.204, -26.433, 23.036], [10.204, -26.433, 24.77], [11.649, -27.267, 25.266], [10.204, -26.432, 20.547], [10.204, -26.433, 18.813], [11.649, -27.269, 18.328], [8.759, -25.599, 21.791], [8.76, -23.931, 23.035], [8.759, -23.931, 24.77], [10.204, -24.765, 25.266], [8.76, -23.931, 20.544], [8.759, -23.931, 18.808], [10.205, -24.765, 18.312], [7.315, -23.097, 21.791], [7.314, -21.429, 23.036], [7.315, -21.429, 24.77], [8.759, -22.263, 25.266], [7.316, -21.429, 20.547], [7.315, -21.429, 18.813], [8.76, -22.262, 18.314], [5.87, -20.595, 21.791], [5.87, -18.927, 23.036], [5.87, -18.927, 24.77], [7.315, -19.761, 25.266], [5.869, -18.928, 20.548], [5.87, -18.927, 18.814], [7.312, -19.761, 18.319], [4.426, -18.092, 21.792], [4.426, -16.424, 23.036], [4.426, -16.424, 24.77], [5.87, -17.258, 25.267], [4.424, -16.424, 20.546], [4.425, -16.424, 18.812], [5.872, -17.258, 18.327], [2.98, -15.59, 21.791], [2.981, -13.922, 23.036], [2.981, -13.922, 24.77], [4.426, -14.756, 25.266], [2.982, -13.922, 20.548], [2.981, -13.922, 18.814], [4.424, -14.757, 18.313], [11.649, -25.599, 21.791], [11.648, -23.931, 23.036], [11.649, -23.931, 24.77], [13.093, -24.765, 25.266], [11.649, -23.933, 20.547], [11.649, -23.932, 18.812], [13.093, -24.765, 18.313], [10.204, -23.097, 21.791], [10.204, -21.429, 23.036], [10.204, -21.429, 24.77], [11.649, -22.263, 25.266], [10.202, -21.428, 20.548], [10.203, -21.428, 18.814], [11.647, -22.262, 18.329], [8.759, -20.594, 21.792], [8.76, -18.926, 23.036], [8.759, -18.926, 24.77], [10.204, -19.761, 25.266], [8.76, -18.927, 20.546], [8.759, -18.927, 18.811], [10.205, -19.761, 18.316], [7.315, -18.093, 21.791], [7.315, -16.424, 23.036], [7.315, -16.424, 24.77], [8.759, -17.258, 25.266], [7.316, -16.424, 20.548], [7.316, -16.424, 18.814], [8.759, -17.26, 18.317], [5.87, -15.59, 21.79], [5.87, -13.922, 23.035], [5.87, -13.922, 24.77], [7.315, -14.756, 25.266], [5.87, -13.923, 20.544], [5.87, -13.922, 18.808], [7.315, -14.757, 18.314], [4.426, -13.088, 21.791], [4.426, -11.42, 23.036], [4.426, -11.42, 24.77], [5.87, -12.254, 25.266], [4.425, -11.42, 20.547], [4.425, -11.42, 18.813], [5.87, -12.251, 18.322], [2.98, -10.586, 21.792], [2.981, -8.918, 23.036], [2.981, -8.918, 24.77], [4.426, -9.752, 25.266], [2.981, -8.92, 20.548], [2.981, -8.919, 18.815], [4.424, -9.752, 18.314], [11.649, -20.595, 21.791], [11.648, -18.927, 23.036], [11.649, -18.927, 24.77], [13.093, -19.761, 25.266], [11.649, -18.927, 20.545], [11.649, -18.926, 18.81], [13.094, -19.762, 18.317], [10.204, -18.093, 21.79], [10.204, -16.425, 23.036], [10.204, -16.424, 24.77], [11.649, -17.258, 25.266], [10.203, -16.424, 20.546], [10.203, -16.424, 18.811], [11.648, -17.257, 18.318], [8.76, -15.59, 21.792], [8.759, -13.922, 23.036], [8.759, -13.922, 24.77], [10.204, -14.756, 25.266], [8.759, -13.923, 20.547], [8.759, -13.923, 18.813], [10.205, -14.755, 18.317], [5.778, -13.358, 14.813], [2.408, -10.848, 14.813], [-0.964, -8.339, 14.813], [6.25, -9.171, 14.815], [2.888, -6.662, 14.797], [-0.472, -4.164, 14.812], [6.727, -5.009, 14.798], [3.378, -2.512, 14.794], [-0.002, -0.002, 14.812], [7.222, -11.4, 13.524], [3.849, -8.897, 13.512], [0.479, -6.393, 13.509], [7.701, -7.232, 13.512], [4.332, -4.728, 13.489], [0.964, -2.224, 13.507], [6.74, -15.573, 13.51], [3.373, -13.069, 13.509], [-0.001, -10.566, 13.516], [4.817, -11.121, 12.24], [1.44, -8.62, 12.236], [8.182, -13.622, 12.239], [5.296, -6.958, 12.226], [1.92, -4.448, 12.224], [8.665, -9.456, 12.239], [4.337, -15.29, 12.225], [0.964, -12.786, 12.234], [7.705, -17.798, 12.237], [5.779, -13.345, 9.793], [2.408, -10.843, 9.793], [-0.963, -8.341, 9.793], [6.26, -9.175, 9.793], [2.889, -6.672, 9.793], [-0.482, -4.17, 9.793], [6.742, -5.004, 9.793], [3.371, -2.502, 9.793], [0.0, 0.0, 9.793], [7.223, -11.399, 8.516], [3.852, -8.897, 8.516], [0.482, -6.394, 8.516], [7.705, -7.229, 8.516], [4.334, -4.726, 8.516], [0.963, -2.224, 8.516], [6.742, -15.569, 8.516], [3.371, -13.067, 8.516], [0.0, -10.565, 8.516], [4.816, -11.121, 7.215], [1.445, -8.619, 7.215], [8.186, -13.623, 7.215], [5.297, -6.95, 7.215], [1.926, -4.448, 7.215], [8.668, -9.453, 7.215], [4.334, -15.291, 7.215], [0.963, -12.789, 7.215], [7.705, -17.793, 7.215]]}}], "run_times": ["starting structure from the learned potential PET-MAD, 2 runs (133 to 187 atoms): 48 to 71 s each on 16 vCPUs (AMD EPYC, Intel Xeon).", "r²SCAN+rVV10 relaxation in our DFT code, 2 runs (133 to 187 atoms): 543 to 1,322 s each on 60 vCPUs (AMD EPYC).", "r²SCAN+rVV10 single point in our DFT code, 2 runs (133 to 187 atoms): 191 to 363 s each on 60 vCPUs (AMD EPYC).", "r²SCAN+rVV10 single points on the whole and its two parts in our DFT code, 2 runs (133 to 187 atoms): 156 to 276 s each on 60 vCPUs (AMD EPYC)."]}